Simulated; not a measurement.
{"formula": "NbBe2", "space_group": "Fd-3m", "property": "surface energy and work function", "of": {"face": "(1 0 0)", "termination": "half a plane of Nb, with 2 Be at 0.82 Å beneath it as cut"}, "method": {"name": "r²SCAN on a slab", "program": "dft", "known_error": "In our r²SCAN tests, work functions were 0.2 eV too low on average and up to 0.7 (37 faces of 16 crystals), and five elements' mean surface energies within 21% of measurement; compounds' are untested."}, "notes": ["The surface stress is rough: in our test on one face of a metal, it went from 0.8 to 1.9 N/m with the mesh and the thickness.", "The cut leaves half of one plane on each side, and a face that ends in a whole plane can have very different values.", "The cut breaks 46.9 Nb–Be (2.71 Å), 18.8 Be–Be (2.31 Å) and 9.4 Nb–Nb (2.83 Å) bonds per nm², for the two new faces together.", "The slab is bare and stoichiometric. A learned potential (PET-OMat) chose its cut and starting positions, from which r²SCAN relaxed it. A reconstruction may have been missed, and no other thickness was tried."], "values": {"surface_energy_J_per_m2": 2.56, "work_function_eV": 3.76, "tensile_surface_stress_averaged_over_directions_N_per_m": 2.1, "outer_atoms_move_out_from_slab_middle_A": {"Nb": -0.25}}, "structure": {"origin_choice": 2, "cell": {"a": 6.531}, "sites": [["Nb", "8a", 0.125, 0.125, 0.125], ["Be", "16d", 0.5, 0.5, 0.5]], "relaxed_in": "r²SCAN", "starting_structure": "a calculated one from the Materials Project", "slab": {"atoms": 60, "thickness_A": 16.3, "surface_cell": {"a": 6.53, "b": 6.53, "gamma": 90.0}}}, "ground_state": {"method": "r²SCAN", "program": "dft", "energy_above_hull_meV_per_atom": 20, "magnetic_order": "none"}, "notes_on_the_results": {"notes": ["Another cut of this face gives 2.7 J/m², as the mean of its two sides."]}, "run_times": {"this_property": ["The learned potential PET-OMat, first guess at the structure, which DFT may not use (6 atoms): 7 s on 4 vCPUs (AMD EPYC).", "The learned potential PET-OMat, screening and relaxations of candidate slabs, 3 runs (at most 112 atoms): from 37 s (1 face) to 2.5 min (7 faces) on 16 vCPUs, summing to 4.2 min.", "r²SCAN relaxation in a fixed cell, 5 runs (cell with vacuum): from 14 s (24 atoms, 64 k-points, 5 steps) to 60 s (60 atoms, 36 k-points, 5 steps) on 16 vCPUs, summing to 3.2 min.", "r²SCAN single point, 6 runs: from 19 s (12 atoms, 1,620 k-points) to 71 s (60 atoms, 81 k-points, cell with vacuum) on 16 vCPUs (Intel Xeon), summing to 3.8 min.", "r²SCAN single point, 3 runs (6 atoms): from 22 s (2,880 k-points) to 59 s (3,132 k-points) on 4 vCPUs (Intel Xeon), summing to 1.9 min.", "Together these used 3.1 vCPU-hours.", "These runs were for 5 cuts of its faces together."]}}